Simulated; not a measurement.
{"material": "amorphous La₆₀Zr₄₀ oxide", "nominal_atomic_percent": {"La": 22.22, "O": 62.96, "Zr": 14.81}, "how_its_cells_were_made": "The learned potential PET-MAD-S 1.6 cooled 6 melts of about 99 atoms (starting temperature 3900 to 4500 K) at 95 to 300 K/ps, with its pressure corrected to DFT's, to 45% of their starting temperature, and then to 300 K in a few ps. VASP, in r²SCAN+rVV10 without spin, then relaxed each glass's atoms and volume at 0 K. Springs kept the hot anions from pairing. So fast a quench leaves more disorder than a real glass has, and the composition may really crystallise or unmix.", "cell": "Number 1 of 6. One cell's values scatter about the glass's.", "atoms_in_the_cell": {"La": 22, "O": 63, "Zr": 15}, "structure": {"method": "A learned potential's quench, last relaxed in r²SCAN+rVV10 by our DFT code.", "cubic_cell_side_angstrom": 11.489, "positions_angstrom": {"La": [[3.38, 7.97, 10.66], [10.85, 7.73, 9.42], [8.26, 0.81, 2.58], [10.86, 1.39, 10.86], [6.47, 7.43, 2.17], [4.88, 10.76, 2.04], [6.72, 1.38, 10.86], [8.73, 9.63, 0.21], [2.02, 7.29, 6.83], [9.16, 7.36, 5.76], [2.23, 2.44, 7.74], [1.2, 4.62, 11.19], [8.05, 4.88, 11.43], [10.08, 2.18, 5.63], [10.6, 7.28, 2.33], [7.44, 4.42, 4.3], [4.81, 10.41, 8.03], [2.72, 10.57, 5.08], [1.54, 1.6, 2.7], [4.65, 4.04, 2.0], [0.85, 9.94, 0.93], [1.08, 4.81, 4.46]], "O": [[4.55, 0.92, 0.44], [2.43, 4.82, 6.32], [10.19, 5.39, 3.67], [1.62, 8.47, 8.95], [3.68, 0.8, 3.62], [3.56, 5.62, 10.9], [5.3, 8.47, 9.34], [0.85, 9.59, 6.58], [10.59, 8.67, 4.39], [7.45, 7.31, 11.28], [4.36, 6.26, 2.5], [10.73, 8.34, 0.13], [8.8, 0.32, 10.16], [6.43, 4.16, 6.58], [1.3, 0.93, 9.35], [10.35, 5.29, 0.91], [0.61, 0.18, 4.56], [9.32, 5.39, 9.27], [8.91, 2.84, 3.57], [5.88, 3.56, 11.4], [6.47, 11.25, 3.89], [2.97, 3.01, 10.33], [4.92, 1.15, 9.09], [6.2, 2.18, 2.71], [10.37, 11.17, 1.21], [4.51, 6.49, 6.54], [3.71, 8.97, 6.49], [4.24, 2.39, 6.15], [7.18, 2.94, 8.89], [7.63, 6.77, 7.52], [11.0, 10.24, 9.44], [9.24, 4.28, 6.72], [6.51, 9.28, 6.44], [4.38, 3.77, 8.11], [9.1, 9.65, 6.58], [1.74, 7.52, 1.13], [3.02, 10.45, 9.9], [6.99, 11.06, 0.94], [2.34, 9.81, 2.71], [2.63, 0.1, 7.24], [0.82, 5.83, 9.24], [8.92, 2.69, 0.79], [1.69, 0.57, 0.52], [6.97, 6.88, 4.59], [9.14, 0.06, 4.69], [10.52, 0.32, 7.2], [0.31, 3.37, 6.72], [5.32, 0.2, 6.16], [6.37, 5.54, 9.52], [8.55, 8.97, 9.28], [1.92, 7.09, 4.27], [4.69, 8.73, 3.82], [11.43, 2.89, 3.76], [0.21, 2.86, 1.06], [5.09, 3.92, 4.31], [8.62, 8.35, 2.2], [2.4, 3.78, 2.75], [11.42, 3.37, 9.58], [7.38, 0.21, 7.76], [11.06, 6.56, 7.0], [7.09, 5.19, 2.07], [7.16, 1.85, 5.64], [4.44, 8.66, 1.07]], "Zr": [[10.21, 3.69, 2.2], [4.41, 4.53, 6.14], [10.78, 10.37, 5.42], [5.32, 1.63, 4.46], [7.01, 7.56, 9.33], [7.73, 4.76, 8.0], [10.96, 4.69, 8.09], [1.33, 10.52, 8.46], [4.69, 4.31, 9.99], [7.36, 11.04, 5.74], [5.98, 2.05, 7.44], [5.41, 7.95, 5.53], [9.2, 10.82, 8.41], [3.1, 0.93, 10.6], [3.03, 7.76, 2.69]]}}, "density": {"method": "The volume that VASP's r²SCAN+rVV10 gave after the learned potential's quench.", "known_error": "It was 4% from the measured density (root mean square) in 45 oxide glasses and dense films.", "g_per_cm3": 5.95}, "thermal_conductivity": {"method": "Calculated by the harmonic theory of Allen and Feldman, in r²SCAN+rVV10 without spin, by our plane-wave PAW DFT code. That relaxed the cell's atoms again at its volume, to 0.003 eV/Å, and found its force constants by perturbation theory, at 500 eV and Γ. They were interpolated to 4×4×4 wavevectors, with the long-ranged forces of the Born charges. A mode's diffusivity sums its couplings to the others by the heat flux, and we gave that sum's delta function a Gaussian's standard deviation of 0.93 meV, which is four spacings of the lower half of the modes. The modes have Bose–Einstein statistics, and the structure is frozen at every temperature. Anharmonicity, the long free paths of sound waves, any electrons' heat and a film's interfaces are left out.", "known_error": "It usually reads low, and it failed its check on films. For about 55 bulk oxide glasses at room temperature, it gave a median 0.8 of the measured value, and 0.65 to 1.1 for eight in ten. About a quarter of those were measured as diffusivities, which we multiplied by our own heat capacities. For 19 oxide and nitride films the median was 0.8 too, but that range was 0.5 to 1.6, and it predicted the changes between one laboratory's films no better than assuming none. In–Zn and In–Ga–Zn oxides read 0.45 to 0.75, and no oxide of Hf or Zr could be checked. Other temperatures are nearly unchecked, and the cold values can be much lower still, as Si₃N₄'s was at 100 K.", "at_300_k_w_per_m_k": 0.764, "along_x_y_and_z_at_300_k_w_per_m_k": [0.768, 0.793, 0.732], "by_temperature_w_per_m_k": {"100 K": 0.407, "150 K": 0.552, "200 K": 0.652, "250 K": 0.719, "300 K": 0.764, "400 K": 0.818, "500 K": 0.847, "600 K": 0.864}}, "dielectric_response": {"method": "Perturbation theory in r²SCAN+rVV10 by our DFT code, on a shifted 2×2×2 mesh, with the ions' part from the harmonic modes at Γ. One soft mode can dominate that part in a cell.", "known_error": "These weren't themselves checked against measurements. In 356 oxide cells both constants were a median 2% above those of a method in VASP, whose static constant erred by about 25% against measured oxides. That one was 1.6 to 1.8 times too high for five of nine films with much La or Zr, and only 0.4 to 0.6 of the four highest measured constants, those of Nb₂O₅, SrTa₂O₆, LaLuO₃ and a bismuth borate.", "electronic_dielectric_constant": 4.37, "static_dielectric_constant": 25.8, "mean_born_charges_e": {"La": 4.19, "O": -2.61, "Zr": 4.81}}, "notes_on_the_results": {"remarks": ["3 of the 6 melts showed Bragg peaks at first, and ended amorphous only when cooled again, faster."]}, "run_times": ["r²SCAN+rVV10 relaxation, perturbation theory with a field and Allen–Feldman sums in our DFT code (100 atoms): 744 s on 16 vCPUs (AMD EPYC)."]}